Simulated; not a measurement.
{"formula": "Sr2InIrO6", "space_group": "P2_1/c", "property": "band gap", "method": {"name": "HSE06, without phonons or spin–orbit coupling", "program": "dft", "known_error": "In our one test on a magnet of a 4d or 5d metal HSE06's gap was about 2 eV wider than the measured one, and in 44 magnetic insulators of 3d metals it missed by 0.7 eV on average."}, "notes": ["Whether the gap is direct is judged in the zone of the magnetic cell, which is twice as large as the crystal's primitive cell and folds its bands.", "Spin–orbit coupling, which is left out, may change this gap.", "An atomic sphere holds only a third to three quarters of a 4d or 5d ion's spin.", "The remaining notes are on the crystal's structure and ground state.", "The magnetic orders were compared without spin–orbit coupling, which is strong on Ir, and can change which is lowest.", "r²SCAN can choose the wrong magnetic order, or give one to a crystal that really has none."], "caution": "Some of these results are doubtful; see the notes after them.", "values": {"band_gap_eV": 1.46, "gap_type": "indirect", "least_direct_gap_eV": 1.51, "band_gap_with_spin_orbit_eV": null, "sizes_of_the_largest_moments_within_atomic_spheres_μB": {"Ir": 0.9, "O": 0.18}}, "structure": {"cell": {"a": 5.687, "b": 5.718, "c": 9.832, "beta": 124.75}, "sites": [["Sr", "4e", 0.2568, 0.033, 0.751], ["In", "2a", 0, 0, 0], ["Ir", "2d", 0.5, 0, 0.5], ["O", "4e", 0.1863, 0.0202, 0.2589], ["O", "4e", 0.2673, 0.702, 0.0343], ["O", "4e", 0.3369, 0.2233, 0.0429]], "relaxed_in": "r²SCAN", "starting_structure": "a calculated one from the Alexandria database"}, "ground_state": {"method": "r²SCAN", "program": "dft", "energy_above_hull_meV_per_atom": 4, "band_gap_eV": 0.25, "band_gap_with_spin_orbit_eV": 0.26, "magnetic_order": "antiferromagnetic"}, "notes_on_the_results": {"notes": ["HSE06 can hold up moments and open a false gap in a compound of a 4d or 5d metal that is really a metal, as many ruthenates and molybdates are.", "HSE06 with spin–orbit coupling isn't set up here for magnets. The change that the coupling makes in r²SCAN would leave a gap of 1.47 eV, but what it does to this partly filled shell there needn't hold in HSE06.", "The remaining notes are on the crystal's structure and ground state.", "The ground state's band edges weren't searched for again with spin–orbit coupling, so its gap with that may be too wide.", "By the formula's charges, its Ir has four 5d electrons, and in an octahedron spin–orbit coupling usually leaves such an ion with no moment (J = 0). So the real crystal may well have no moments on Ir, and no order of them. In our tests K₂OsBr₆ and Ba₂YIrO₆ kept their moments even with the coupling, though both are really non-magnetic (Warzanowski et al., doi:10.1103/PhysRevB.108.125120, 2023; and Hammerath et al., arXiv:1707.06027, 2017)."]}, "run_times": {"this_property": ["HSE06 single point with band energies, 2 runs (40 atoms, 16 k-points, spin-polarised): 73 s (bands at 1 k-point) and 1.8 min (bands at 7 k-points) on 32 vCPUs (AMD EPYC)."]}}